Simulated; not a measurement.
{"formula": "La6BiAs2Se3", "space_group": "C2/m", "property": "plasma frequency and Fermi velocity", "method": {"name": "r²SCAN+rVV10", "program": "The DFT code and BoltzTraP2 26.3.1", "known_error": "In our tests on 28 metals, its plasma frequencies missed the measured ones by 13% in the median and were mostly too high, most of all in the magnets Fe and FeSn, at 1.7 and 2.6 times the measured."}, "notes": ["BoltzTraP2 interpolated the bands from 4057 irreducible k-points. The sums over the Fermi surface are at 300 K, without spin–orbit coupling. The plasma frequency is Drude's, unscreened. All electrons are taken to have one mean free path λ, which isn't calculated. Correlations that make electrons heavier are left out."], "values": {"plasma_frequency_eV": 3.3, "rms_fermi_velocity_1e5_m_per_s": 5.59, "resistivity_times_mean_free_path_1e-16_ohm_m2": 26.6, "lowest_plasma_frequency_eV": 2.89, "highest_plasma_frequency_eV": 3.7, "resistivity_times_mean_free_path_along_best_axis_1e-16_ohm_m2": 22.0, "resistivity_times_mean_free_path_along_worst_axis_1e-16_ohm_m2": 32.7}, "structure": {"cell": {"a": 19.096, "b": 4.39, "c": 8.788, "beta": 102.9}, "sites": [["La", "4i", 0.169, 0, 0.5784], ["La", "4i", 0.1717, 0, 0.095], ["La", "4i", 0.4964, 0, 0.7357], ["Bi", "2a", 0, 0, 0], ["As", "4i", 0.3322, 0, 0.6653], ["Se", "2c", 0, 0, 0.5], ["Se", "4i", 0.3356, 0, 0.1668]], "relaxed_in": "r²SCAN+rVV10", "starting_structure": "a calculated one from the Alexandria database"}, "ground_state": {"method": "r²SCAN+rVV10", "program": "dft", "energy_above_hull_meV_per_atom": 26, "magnetic_order": "none"}, "notes_on_the_results": {"notes": ["The plasma frequency is 3.70 eV at 6° from a, 3.25 along b and 2.89 at 6° from the normal to the ab plane, with a root mean square of 3.30. On their own k-mesh, these sums have 0.40 states per eV and atom at the Fermi level.", "The resistivity times λ is 22.0 × 10⁻¹⁶ Ω m² at 6° from a, 27.3 along b and 32.7 at 6° from the normal to the ab plane, with a harmonic mean of 26.6."]}, "run_times": {"this_property": ["r²SCAN+rVV10 single point with band energies, 11 runs (12 atoms, 144 k-points): from 14 s (bands at 69 k-points) to 95 s (bands at 1,352 k-points) on 16 vCPUs (AMD EPYC), summing to 9.7 min.", "BoltzTraP2, band interpolation and Boltzmann transport, 4 runs (12 atoms, 5 bands): from 3 s (69 irreducible k-points) to 7 s (1,171 irreducible k-points) on 4 vCPUs (AMD EPYC), summing to 19 s.", "BoltzTraP2, band interpolation and Boltzmann transport (12 atoms, 5 bands, 4,057 irreducible k-points): 61 s on 32 vCPUs (AMD EPYC).", "Together these used 3.1 vCPU-hours."]}}